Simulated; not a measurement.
{"stack": "amorphous Al₂O₃ between TiN(001) electrodes with 5.2 more O per nm²", "model": "The clean cell has 312 atoms and an area of 116 Å², with sides of 10.8 and 10.8 Å. It repeats the electrode and the oxide with no vacuum, so it's a shorted capacitor with two interfaces, whose outer planes of metal are 18.9 Å apart. The electrode is 5 atomic planes of rock-salt TiN(001). It has r²SCAN's lattice. The oxide has 6 O atoms beyond its formula for each interface. So thin a glass lies partly in layers along the electrodes. The learned potential PET-MAD melted the oxide and cooled it over 19 ps to its bulk's density, with springs that kept the electrode whole and the layers from mixing. r²SCAN took the lowest of 3 such stacks, tried 14 local disturbances on it (none of the last round lowered it by over 0.06 eV), and relaxed its atoms and period. It is one model, and a real interface has many structures. A barrier comes from a straight line through the oxide's inner potentials, extended towards the metal, though in a glass they can bend. ", "method": "Plane-wave PAW DFT, with waves that fade out about a cutoff of 510 eV and end at 561, a shifted 2×2×1 k-mesh and 0.2 eV of Gaussian smearing, extrapolated to none. The meta-GGA r²SCAN relaxed all the atoms. The screened hybrid HSE06, the meta-GGA LAK and the GGA PBEsol are single points on its structures. Each functional's last run had a search for lower electronic states, and a free spin unless a note says otherwise. A hybrid gives the oxide the widest gap of these, and is the least suited to the metal. The edges of amorphous Al₂O₃ are the mean highest filled and lowest empty levels of 6 bulk cells of about 110 atoms. They lie in its bands' tails, lack spin–orbit coupling, and in HSE06 scatter by 0.16 and 0.10 eV. Learned potentials quenched those cells, which were picked from more for a low energy and a wide gap, and DFT relaxed them. The edges are lined up by the potential at the oxide's inner atoms, and followed along its slope to 2 Å from the metal's outer plane.", "known_errors": "Against 10 measured barriers for electrons, in stacks with stoichiometric interfaces, HSE06 was 1.34 eV off on average (42% of their size), mostly too low. That failed our check, as it did no better between like cases than predicting no change. Against 8 measured barriers for electrons, in stacks with oxidised interfaces, HSE06 was 0.80 eV off on average (25% of their size), mostly too low. That failed our check, as it did no better between like cases than predicting no change. A defect's shift of the barrier had the measured sign in 9 of 9 cases in HSE06, as a median over sites, though 7 of those medians were under 0.1 eV. No formation energy or size of a shift was checked.", "barriers_from_the_fermi_level_eV": {"interface 1": {"electrons": {"HSE06": 3.43, "LAK": 3.18, "r²SCAN": 3.14}}, "interface 2": {"holes": {"HSE06": 3.21, "LAK": 2.47}}}, "bader_electrons_gained_by_the_electrode_per_nm2_of_interface": {"HSE06": -5.31, "LAK": -5.27, "r²SCAN": -5.11, "PBEsol": -4.81}, "states_at_the_fermi_level_per_eV_and_oxide_atom_by_distance_from_interface_1": {"HSE06": {"3 Å": 0.007, "5 Å": 0.0, "7 Å": 0.0, "9 Å": 0.0, "12 Å": 0.0, "14 Å": 0.0, "16 Å": 0.007}, "LAK": {"3 Å": 0.013, "5 Å": 0.0, "7 Å": 0.0, "9 Å": 0.0, "12 Å": 0.0, "14 Å": 0.0, "16 Å": 0.014}, "r²SCAN": {"3 Å": 0.014, "5 Å": 0.0, "7 Å": 0.0, "9 Å": 0.0, "12 Å": 0.0, "14 Å": 0.0, "16 Å": 0.015}, "PBEsol": {"3 Å": 0.019, "5 Å": 0.0, "7 Å": 0.0, "9 Å": 0.0, "12 Å": 0.0, "14 Å": 0.0, "16 Å": 0.018}}, "bonds_from_the_electrode_to_the_oxide_in_r²SCAN": {"interface 1": {"N–Al": {"per_nm2": 1.7, "mean_angstrom": 2.29}, "Ti–O": {"per_nm2": 11.2, "mean_angstrom": 1.83}}, "interface 2": {"N–Al": {"per_nm2": 1.7, "mean_angstrom": 2.11}, "Ti–O": {"per_nm2": 11.2, "mean_angstrom": 1.82}}}, "structure_in_r²SCAN": {"lattice_angstrom": [[10.79, 0.0, 0.0], [0.0, 10.79, 0.0], [0.149, -0.012, 27.499]], "atoms_angstrom": ["N 10.11 8.84 0.18", "N 10.96 4.61 0.11", "N 8.48 6.35 0.11", "N 5.94 7.95 0.19", "Ti 10.62 6.85 0.09", "Ti 8.06 8.48 0.06", "N 11.76 0.54 0.13", "N 9.30 2.18 0.13", "N 6.80 3.82 0.14", "N 4.32 5.46 0.09", "N 1.83 7.16 0.24", "Ti 11.39 2.52 -0.23", "Ti 8.82 4.15 0.01", "Ti 6.33 5.91 -0.03", "Ti 3.84 7.55 -0.24", "N 7.62 -0.33 0.14", "N 5.15 1.32 0.15", "N 2.66 2.98 0.14", "Ti 9.71 0.11 -0.29", "Ti 7.18 1.73 -0.17", "Ti 4.74 3.37 -0.39", "Ti 2.31 5.03 0.07", "N 3.49 -1.18 0.20", "Ti 5.50 -0.78 -0.15", "Ti 3.09 0.92 -0.12", "Ti 1.41 -1.52 -0.04", "N 10.54 6.73 2.19", "N 8.04 8.40 2.18", "Ti 10.13 8.86 2.26", "N 11.37 2.58 2.18", "N 8.87 4.23 2.13", "N 6.38 5.89 2.16", "N 3.90 7.55 2.23", "Ti 10.96 4.60 2.20", "Ti 8.45 6.32 2.20", "Ti 5.92 7.97 2.22", "N 9.70 0.10 2.20", "N 7.21 1.75 2.20", "N 4.73 3.40 2.23", "N 2.24 5.06 2.19", "Ti 11.77 0.53 2.23", "Ti 9.30 2.14 2.21", "Ti 6.77 3.79 2.21", "Ti 4.33 5.46 2.24", "Ti 1.86 7.16 2.26", "N 5.55 -0.74 2.21", "N 3.07 0.91 2.21", "Ti 7.62 -0.30 2.23", "Ti 5.14 1.34 2.21", "Ti 2.68 2.97 2.23", "N 1.41 -1.55 2.22", "Ti 3.48 -1.15 2.24", "N 10.12 8.81 4.35", "N 10.95 4.65 4.32", "N 8.46 6.31 4.32", "N 5.97 7.97 4.33", "Ti 10.53 6.73 4.30", "Ti 8.05 8.39 4.30", "N 11.78 0.50 4.33", "N 9.29 2.16 4.32", "N 6.80 3.82 4.33", "N 4.31 5.48 4.35", "N 1.82 7.14 4.35", "Ti 11.37 2.58 4.35", "Ti 8.88 4.24 4.31", "Ti 6.39 5.89 4.32", "Ti 3.89 7.56 4.37", "N 7.63 -0.32 4.34", "N 5.14 1.33 4.33", "N 2.65 2.99 4.33", "Ti 9.70 0.09 4.33", "Ti 7.22 1.75 4.34", "Ti 4.73 3.40 4.36", "Ti 2.23 5.07 4.32", "N 3.48 -1.16 4.34", "Ti 5.56 -0.74 4.35", "Ti 3.07 0.91 4.35", "Ti 1.40 -1.57 4.34", "N 10.52 6.73 6.45", "N 8.05 8.39 6.48", "Ti 10.11 8.80 6.47", "N 11.37 2.58 6.49", "N 8.88 4.24 6.48", "N 6.39 5.90 6.48", "N 3.90 7.56 6.50", "Ti 10.94 4.68 6.42", "Ti 8.48 6.35 6.43", "Ti 6.00 7.98 6.43", "N 9.71 0.08 6.46", "N 7.22 1.74 6.48", "N 4.72 3.40 6.49", "N 2.22 5.07 6.48", "Ti 11.77 0.48 6.44", "Ti 9.31 2.14 6.43", "Ti 6.81 3.83 6.45", "Ti 4.30 5.49 6.47", "Ti 1.77 7.14 6.46", "N 5.56 -0.75 6.48", "N 3.06 0.91 6.49", "Ti 7.65 -0.35 6.43", "Ti 5.15 1.31 6.43", "Ti 2.64 2.99 6.43", "N 1.40 -1.58 6.47", "Ti 3.47 -1.17 6.43", "N 10.09 8.80 8.54", "N 10.93 4.68 8.56", "N 8.44 6.34 8.51", "N 6.00 7.97 8.51", "Ti 10.43 6.77 8.99", "Ti 8.00 8.45 8.88", "N 11.81 0.50 8.49", "N 9.31 2.16 8.48", "N 6.82 3.81 8.50", "N 4.31 5.49 8.52", "N 1.78 7.13 8.49", "Ti 11.39 2.57 8.69", "Ti 8.91 4.23 8.66", "Ti 6.46 5.95 8.69", "Ti 3.91 7.59 8.67", "N 7.64 -0.33 8.54", "N 5.13 1.32 8.49", "N 2.65 2.97 8.51", "Ti 9.77 0.10 8.89", "Ti 7.24 1.69 8.68", "Ti 4.67 3.33 8.65", "Ti 2.16 5.10 8.76", "N 3.48 -1.17 8.50", "Ti 5.54 -0.75 8.75", "Ti 3.06 0.88 8.70", "Ti 1.41 -1.60 8.82", "O 15.21 3.87 14.50", "O 11.34 -0.90 18.04", "O 11.48 2.87 25.44", "O 10.43 9.09 12.53", "Al 9.24 -2.83 11.84", "Al 0.94 -1.00 19.79", "Al 11.12 4.76 25.50", "O 6.96 1.91 17.74", "Al -0.69 0.08 12.40", "O 1.63 11.71 23.52", "O 3.84 -0.72 14.92", "Al 6.28 5.95 23.97", "O 6.08 7.96 16.19", "Al 3.30 0.38 23.98", "O 6.54 6.20 21.27", "O 12.77 6.79 12.55", "O 2.68 3.38 12.26", "Al 12.77 1.91 11.64", "O 5.50 -0.84 10.55", "O 6.39 3.11 12.51", "O -0.27 7.47 17.85", "O 1.92 4.95 14.31", "O 4.89 -0.69 21.93", "Al 1.72 7.43 17.82", "O 13.37 2.01 14.91", "Al 6.95 -1.74 24.63", "Al 4.39 8.77 13.81", "Al 11.45 10.45 22.74", "Al 9.80 9.25 17.48", "O 10.96 2.84 14.61", "O 10.70 6.55 14.45", "O 4.72 7.59 18.50", "O 9.20 1.24 20.04", "O 4.47 5.24 12.51", "Al 4.37 10.94 11.75", "O 1.47 0.72 19.56", "O -0.90 11.12 22.25", "Al 8.85 -0.09 15.41", "Al 4.41 5.53 10.77", "O 8.48 8.70 22.04", "O 9.03 2.45 23.40", "O 5.67 9.71 25.61", "O 1.66 -1.01 21.43", "Al 0.97 12.05 14.49", "Al 6.77 3.78 10.84", "Al 12.70 5.00 12.30", "Al 6.75 2.28 15.98", "O 11.82 0.89 12.70", "O 3.75 -3.32 21.09", "Al 14.82 1.06 14.68", "O 3.04 -1.36 23.48", "O 8.23 8.29 25.62", "O 10.93 4.57 23.61", "Al 9.74 7.80 22.86", "O 7.88 8.52 10.80", "Al -0.37 8.34 14.17", "O 12.26 -2.16 14.41", "O 7.28 4.63 23.28", "Al 1.52 3.48 20.62", "Al 2.76 6.28 20.18", "Al 8.75 6.47 25.51", "O 6.55 6.12 14.50", "O 7.41 9.71 15.31", "Al 10.54 6.46 16.28", "O 2.35 5.90 18.50", "Al 5.45 6.68 17.17", "O 11.35 2.67 21.85", "O 5.98 0.33 12.53", "O 6.90 6.02 25.62", "O 9.01 6.45 23.72", "O -2.07 3.54 18.37", "O 10.12 6.90 10.70", "O 5.20 1.49 15.93", "Al 5.64 -0.48 20.24", "Al 13.43 -2.69 11.58", "Al -0.35 7.43 19.89", "O 9.09 2.25 12.44", "Al 1.95 -3.93 14.44", "O 7.10 0.16 21.18", "O 10.63 6.55 25.75", "O 8.68 -4.45 16.31", "Al 7.33 1.48 12.24", "Al 5.28 -3.90 20.10", "O 11.02 -1.92 23.49", "O 2.00 6.72 23.57", "O -0.80 -1.58 20.09", "O 6.04 8.57 13.23", "O 3.06 2.77 20.18", "O 4.87 3.31 25.40", "O 3.25 0.76 25.67", "O -5.76 12.06 19.75", "O 6.62 3.79 19.90", "O 8.61 7.77 13.52", "Al 4.50 3.33 12.71", "Al 3.39 -1.62 21.61", "O 10.70 4.72 16.36", "Al 5.09 1.43 17.82", "O 2.50 5.18 10.52", "O 11.37 2.63 10.60", "O 9.87 -1.71 15.69", "Al -3.89 -1.43 16.97", "O 4.36 5.54 16.51", "O 7.18 1.94 10.47", "Al 9.01 4.32 23.63", "Al 3.61 4.69 17.88", "O 2.79 8.82 17.20", "O 12.32 6.84 16.21", "Al 7.12 7.96 14.52", "O 3.28 0.87 17.82", "O 4.68 5.29 23.80", "Al 11.72 -5.02 22.53", "O 10.01 0.17 10.57", "Al 1.24 2.71 23.62", "Al 4.50 3.33 23.54", "O 8.91 3.90 21.32", "Al 6.86 3.85 18.15", "O 10.64 -3.93 21.64", "O 4.86 3.34 18.17", "Al 4.85 3.36 20.14", "O 13.14 3.71 17.01", "O 6.96 3.98 16.27", "Al 7.82 5.15 15.27", "Al 9.01 1.68 18.27", "O 3.73 9.90 19.82", "O 4.85 3.61 10.50", "O 8.95 4.25 14.31", "Al 12.61 8.37 24.22", "Al 3.20 1.02 19.62", "O 1.43 7.86 19.63", "O 8.89 0.11 17.25", "O 3.59 9.39 12.36", "Al 4.83 5.64 14.27", "O 5.66 10.20 17.99", "Al 9.29 2.46 14.20", "O 3.83 7.18 14.39", "O 6.73 5.86 18.14", "O -1.61 6.16 19.47", "O 0.38 3.97 19.32", "O 10.03 0.55 14.25", "Al 13.60 3.70 15.25", "Al -1.96 10.34 21.01", "O 6.29 5.59 10.50", "Al 9.45 4.41 19.69", "Al 6.90 4.39 21.53", "O 6.20 8.52 20.38", "O 1.33 0.19 15.90", "Al 10.00 3.46 11.50", "O 4.32 5.27 19.79", "Al 2.27 9.54 15.65", "Al 3.24 5.85 24.56", "O 8.14 8.52 17.95", "O 7.99 1.60 15.02", "Al 11.40 3.64 17.51", "O 4.72 1.38 23.44", "O 7.45 1.82 25.61", "O 1.86 5.14 21.21", "Al 12.11 0.70 17.65", "O 10.81 1.97 17.57", "Al 6.03 0.41 22.68", "O 14.81 1.49 12.95", "Al 8.53 1.08 24.43", "O 9.20 4.52 25.52", "Al 6.97 -2.93 21.81", "Al 6.83 9.64 11.94", "Al 8.27 6.74 18.00", "O 6.41 -3.05 23.51", "O 2.76 3.52 23.46", "Al 4.13 -1.54 18.21", "Al 10.78 4.65 14.36", "Al 9.64 2.12 21.64", "O 12.36 -1.80 10.52", "O 8.65 4.14 10.55", "O 3.92 7.31 10.54", "O 3.12 0.92 10.61", "O 8.26 -0.12 12.37", "O 10.95 4.56 12.47", "O 7.33 -0.15 23.80", "O 5.34 3.46 21.93", "O 1.58 -1.70 25.75", "O 3.78 7.29 25.51", "O 9.71 0.25 25.46", "O 2.14 5.09 25.70"]}, "run_times": ["relaxation with r²SCAN (312 atoms): 97 s on 16 vCPUs (AMD EPYC).", "single point with r²SCAN (312 atoms): 922 s on 16 vCPUs (AMD EPYC).", "single point with HSE06 (312 atoms): 150 s on one H200.", "single point with LAK (312 atoms): 779 s on 16 vCPUs (AMD EPYC).", "single point with PBEsol (312 atoms): 441 s on 16 vCPUs (AMD EPYC)."]}